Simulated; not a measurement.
{"formula": "NiCo3O8", "space_group": "R-3m", "property": "effective masses", "method": {"name": "r²SCAN+U+rVV10 without spin–orbit coupling or phonons, as the bare bands' conductivity masses, averaged over each edge's carriers at 300 K", "program": "The DFT code and BoltzTraP2 26.3.1"}, "notes": ["A carrier's mass is the harmonic mean over directions.", "The distance to the next band is the least at one k-point, among the states within 0.1 eV of the edge.", "The masses are averaged over magnetic domains.", "The moments are held in their order, which a real crystal may have lost at 300 K. Another order, even of nearly the same energy, can halve or double a heavy mass.", "Values are capped at 50 mₑ. A heavier mass is only rough, and the interpolation's noise can make it far too light.", "These masses can depend strongly on the U, and with the same U two codes differed by a quarter in one of our tests. Real carriers in such a crystal may hop as small polarons, which are left out.", "The remaining notes are on the crystal's structure and ground state.", "In our tests on oxides, the gap in r²SCAN with a U missed measured ones by 0.5 eV on average, and was about as often too wide as too narrow.", "r²SCAN+U+rVV10 can choose the wrong magnetic order, or give one to a crystal that really has none."], "caution": "Some of these results are doubtful; see the notes after them.", "values": {"electron_mass_mₑ": 4.5, "electron_masses_by_direction_mₑ": {"in the ab plane": 3.1, "along c": "over 50"}, "electron_density_of_states_mass_mₑ": 5.0, "effective_density_of_conduction_states_at_300_K_per_cm3": 2.8e+20, "distance_to_the_next_conduction_band_of_its_spin_eV": 0.06, "hole_mass_mₑ": 2.3, "hole_masses_by_direction_mₑ": {"in the ab plane": 2.8, "along c": 1.7}, "hole_density_of_states_mass_mₑ": 6.5, "effective_density_of_valence_states_at_300_K_per_cm3": 4.2e+20, "distance_to_the_next_valence_band_of_its_spin_eV": 0.02}, "structure": {"cell": {"a": 5.595, "c": 13.104}, "sites": [["Ni", "3a", 0, 0, 0], ["Co", "9e", 0.5, 0, 0], ["O", "6c", 0, 0, 0.2627], ["O", "18h", 0.1657, 0.8343, 0.0712]], "relaxed_in": "r²SCAN+U+rVV10 (U = 2.4 eV on Ni and 2.3 eV on Co)", "starting_structure": "a calculated one from the Materials Project"}, "ground_state": {"method": "r²SCAN+U+rVV10", "program": "dft", "energy_above_hull_meV_per_atom": 189, "magnetic_order": "antiferromagnetic"}, "notes_on_the_results": {"notes": ["Electrons: 3.07 mₑ in the ab plane and 100 along c, with a harmonic mean of 4.54. Their density-of-states mass, with all bands and valleys, is 5.02 mₑ. At the edge's own wavevector, the next band of its spin lies 0.09 eV higher. Among the states within 0.1 eV of the edge, that vertical distance falls to about 0.06 eV.", "The magnetic cell is twice as large as the crystal's primitive cell. That folds the bands, so the next band can be the same one, brought from another wavevector.", "The remaining notes are on the crystal's structure and ground state.", "In its magnetic order, a distortion strains the crystal by up to 0.4%, which is averaged out in the structure that is given."], "on_the_method": {"known_error": "We have no test on magnets or on bands as narrow as its electrons', whose masses depend strongly on the functional and the U, and whose real carriers often hop as small polarons."}}, "run_times": {"this_property": ["r²SCAN+U+rVV10 single point with band energies, 6 runs (24 atoms, 200 k-points, spin-polarised): from 26 s (bands at 14 k-points) to 84 s (bands at 302 k-points) on 16 vCPUs (AMD EPYC), summing to 6.5 min.", "BoltzTraP2, band interpolation and Boltzmann transport (24 atoms, 20 bands, 613 irreducible k-points): 49 s on 4 vCPUs (AMD EPYC).", "Together these used 1.8 vCPU-hours."]}}